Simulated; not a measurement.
{"formula": "CaCO3·6H2O", "space_group": "C2/c", "property": "spin–orbit splittings at the band edges", "method": {"name": "r²SCAN with spin–orbit coupling", "program": "dft", "known_error": "In our tests on 11 semiconductors with no atom heavier than tellurium, r²SCAN's split-off energies were typically 5% under the measured ones (in Carrier and Wei, arXiv:cond-mat/0403409), while its gaps are usually too narrow, and its spin splittings have had only one test against measurement (Sakano et al., arXiv:1205.3005)."}, "notes": ["The bands, and so the gap, were made self-consistent with spin–orbit coupling, with no atom moved.", "The crystal has an inversion, which with time reversal keeps every level twofold, so no band's spins are split.", "Coordinates of k are in the reciprocal axes of the conventional cell.", "The remaining notes are on the crystal's structure and ground state.", "In a crystal of molecules, the gap in r²SCAN+rVV10 was typically 35 to 45% narrower than by G₀W₀ in our tests."], "values": {"r²SCAN_gap_without_the_coupling_eV": 5.72, "r²SCAN_gap_with_the_coupling_eV": 5.72, "valence_top_at": "zone-boundary point k = (0, 1, 0)", "conduction_bottom_at": "Γ", "valence_spin_splitting_meV": 0, "valence_spin_splitting_coefficient_α_eV_Å": 0, "conduction_spin_splitting_meV": 0, "conduction_spin_splitting_coefficient_α_eV_Å": 0}, "structure": {"cell": {"a": 8.599, "b": 8.222, "c": 10.83, "beta": 110.64}, "sites": [["Ca", "4e", 0, 0.1496, 0.25], ["H", "8f", 0.0779, 0.1901, 0.0012], ["H", "8f", 0.1567, 0.3394, 0.0945], ["H", "8f", 0.1289, 0.4941, 0.334], ["H", "8f", 0.1257, 0.3974, 0.6498], ["H", "8f", 0.1857, 0.4075, 0.5266], ["H", "8f", 0.2149, 0.1155, 0.6418], ["C", "4e", 0, 0.8064, 0.25], ["O", "4e", 0, 0.6503, 0.25], ["O", "8f", 0.0242, 0.1135, 0.6561], ["O", "8f", 0.1242, 0.2252, 0.094], ["O", "8f", 0.1729, 0.3852, 0.3636], ["O", "8f", 0.2097, 0.4445, 0.618]], "relaxed_in": "r²SCAN+rVV10", "starting_structure": "a measured one from the Crystallography Open Database"}, "ground_state": {"method": "r²SCAN+rVV10", "program": "dft", "energy_above_hull_meV_per_atom": 0, "magnetic_order": "none"}, "notes_on_the_results": {"notes": ["Without the coupling, neither edge is a threefold level that lies clear of the other bands, so no split-off energy is given.", "The remaining notes are on the crystal's structure and ground state.", "Its volume ends 7% smaller than in the measured structure from which it began. The calculation leaves out thermal and zero-point expansion."]}, "run_times": {"this_property": ["r²SCAN single point (46 atoms, 30 k-points): 12 s on 4 vCPUs (AMD EPYC).", "r²SCAN single point (46 atoms, 120 k-points): 13 s on 16 vCPUs (Intel Xeon).", "r²SCAN single point with band energies, 2 runs (46 atoms, 30 k-points): 8 s (bands at 10 k-points) and 11 s (bands at 72 k-points) on 16 vCPUs (AMD EPYC).", "r²SCAN+SOC single point with band energies (46 atoms, 30 k-points, with a search for the band edges over many further k-points): 27 s on 16 vCPUs (AMD EPYC).", "Together these used 17 vCPU-minutes."]}}